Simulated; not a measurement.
{"formula": "Sr2Ca(BO3)2", "space_group": "C2/m", "property": "elastic stiffness", "method": {"name": "r²SCAN, from the stresses under strains of about 1% with the atoms relaxed, at 0 K", "program": "dft", "known_error": "In our tests of r²SCAN on semiconductors and insulators without moments, the bulk modulus was typically 6% from the measured one (167 crystals), and the shear modulus 4%, mostly too high (57)."}, "notes": ["The constants are the independent ones, in Voigt's notation, with x along a and y in the plane of a and b.", "The first three moduli are a polycrystal's, as Hill's means of Reuss's and Voigt's bounds, and they give the sound speeds and the Debye temperature. The hydrostatic bulk modulus is a single crystal's, in the limit of zero pressure. The minimum conductivity is Cahill's estimate of what vibrations alone would carry in the same solid fully disordered, at high temperature, and isn't the crystal's.", "An elastically stable crystal can still have unstable vibrations.", "The remaining notes are on the crystal's structure and ground state.", "The gap in r²SCAN is typically 20 to 30% too narrow, by our tests."], "caution": "Some of these results are doubtful; see the notes after them.", "structure": {"cell": {"a": 9.281, "b": 5.287, "c": 6.437, "beta": 119.08}, "sites": [["Sr", "4i", 0.2048, 0, 0.6831], ["Ca", "2a", 0, 0, 0], ["B", "4i", 0.4513, 0, 0.2524], ["O", "4i", 0.2827, 0, 0.1508], ["O", "8j", 0.0387, 0.2752, 0.2984]], "relaxed_in": "r²SCAN", "starting_structure": "a calculated one, made by putting other elements into a structure from the Materials Project or the Crystallography Open Database and relaxing it with the learned potential PET-OMat"}, "values": {"bulk_modulus_GPa": 99.0, "shear_modulus_GPa": 44.5, "young_modulus_GPa": 116, "poisson_ratio": 0.3, "elastically_stable": true, "elastic_constants_GPa": {"C11": 226, "C12": 51.7, "C13": 60.7, "C22": 216, "C23": 60.9, "C33": 128, "C44": 23.0, "C55": 54.2, "C66": 47.4, "C15": 31.3, "C25": -5.1, "C35": -3.9, "C46": 13.3}, "density_g_per_cm3": 4.01, "hydrostatic_bulk_modulus_GPa": 96.1, "bulk_modulus_bounds_GPa": [96.1, 102], "shear_modulus_bounds_GPa": [37.5, 51.4], "universal_anisotropy_index": 1.9, "bulk_over_shear_modulus": 2.23, "young_moduli_along_x_y_z_GPa": [174, 184, 99.3], "linear_compressibilities_along_x_y_z_per_TPa": [2.52, 2.48, 5.4], "longitudinal_sound_speed_km_per_s": 6.29, "transverse_sound_speed_km_per_s": 3.33, "mean_sound_speed_km_per_s": 3.72, "debye_temperature_K": 477, "minimum_lattice_thermal_conductivity_W_per_m_K": 1.3}, "ground_state": {"method": "r²SCAN", "program": "dft", "energy_above_hull_meV_per_atom": 4, "magnetic_order": "none"}, "notes_on_the_results": {"notes": ["The crystal is so anisotropic that its polycrystal's shear modulus, and what follows from that, is only a rough guide."]}, "run_times": {"this_property": ["r²SCAN relaxation in a fixed cell for the elastic constants, 9 runs (11 atoms, 144 k-points): from 7 s (2 steps) to 17 s (5 steps) on 16 vCPUs (AMD EPYC), summing to 99 s."]}}